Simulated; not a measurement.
{"formula": "La2Pd6P3", "space_group": "P-62m", "property": "Bader charges", "method": {"name": "r²SCAN, with Bader's analysis of the density", "program": "our DFT code", "known_error": "In our tests on over 100 crystals, our DFT code's and VASP's mean charges of an element differed by 0.01 e in the median, and by about 0.3 e at most, in perchlorates, where our DFT code's match a calculation with all the electrons."}, "notes": ["A Bader charge is not an oxidation state: in a salt it's usually smaller, and in an alloy it also counts how the atoms share the space.", "Our own script averages the atoms' charges, and gives any maximum of the density on a bond between two like atoms of a non-metal or metalloid to those atoms.", "Electrons between the atoms, as in an electride, count as an atom's unless the density has a maximum there."], "values": {"mean_charges_e": {"La": 1.65, "Pd": -0.3, "P": -0.5}, "mean_basin_volumes_Å3": {"La": 20.1, "Pd": 18.2, "P": 16.9}}, "structure": {"cell": {"a": 7.368, "c": 4.246}, "sites": [["La", "2c", "1/3", "2/3", 0], ["Pd", "3f", 0.2115, 0, 0], ["Pd", "3g", 0.6897, 0, 0.5], ["P", "3g", 0.3594, 0, 0.5]], "relaxed_in": "r²SCAN", "starting_structure": "a calculated one from the Alexandria database"}, "ground_state": {"method": "r²SCAN", "program": "our DFT code", "energy_above_hull_meV_per_atom": 25, "magnetic_order": "none"}, "run_times": {"this_property": ["Our DFT code, r²SCAN single point with Bader charges (11 atoms, 588 k-points): 36 s on 4 vCPUs (AMD EPYC)."]}}